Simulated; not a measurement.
{"formula": "NaV3Br8", "space_group": "R-3m", "property": "band gap", "method": {"name": "HSE06, without phonons or spin–orbit coupling", "program": "dft", "known_error": "In our tests on 44 magnetic insulators of 3d metals, HSE06 missed the measured gap, mostly an edge of absorption, by 0.7 eV on average, and was usually too wide."}, "notes": ["HSE06 can hold up moments and open a false gap in a compound that is really a metal, as many with one d electron or a mixed valence are.", "Coordinates of k are in the reciprocal axes of the conventional cell.", "The remaining notes are on the crystal's structure and ground state.", "r²SCAN+U+rVV10 can choose the wrong magnetic order, or give one to a crystal that really has none."], "caution": "Some of these results are doubtful; see the notes after them.", "values": {"band_gap_eV": 0.5, "gap_type": "direct", "valence_top_at": "zone-boundary point k = (0, 0.5, 1)", "conduction_bottom_at": "zone-boundary point k = (0, 0.5, 1)", "least_direct_gap_eV": 0.5, "sizes_of_the_largest_moments_within_atomic_spheres_μB": {"V": 2.55}}, "structure": {"cell": {"a": 7.708, "c": 18.429}, "sites": [["Na", "3a", 0, 0, 0], ["V", "9e", 0.5, 0, 0], ["Br", "6c", 0, 0, 0.2528], ["Br", "18h", 0.1554, 0.8446, 0.5872]], "relaxed_in": "r²SCAN+U+rVV10 (U = 1 eV on V)", "starting_structure": "a guess, made by putting other elements into another crystal's structure, and relaxing or resizing it with learned potentials"}, "ground_state": {"method": "r²SCAN+U+rVV10", "program": "dft", "energy_above_hull_meV_per_atom": 21, "band_gap_eV": 0.0, "magnetic_order": "ferromagnetic"}, "notes_on_the_results": {"notes": ["Those differ slightly, which adds to the error of any difference between the runs, and can by itself fail a check.", "Both edges belong to the majority spin.", "HSE06's state is the lower of two that were found with the d or f orbitals filled differently, by 6 meV per atom.", "The structure was relaxed as a metal's, since r²SCAN+U+rVV10 leaves it no gap.", "The remaining notes are on the crystal's structure and ground state.", "The crystal's relaxation began in space group C2/m with 12 atoms in the primitive cell, and ended within 0.03 Å of the higher symmetry of space group R-3m.", "The ground state's Fermi level lies about 0.2 eV below a gap of about 2.1 eV, with 1 hole between them for every 12 atoms.", "The crystal comes out as a metal with its U, which suits insulators: a U favours moments, and an order of charges or orbitals that would open a gap can be missed."]}, "run_times": {"this_property": ["HSE06 single point with band energies (12 atoms, 48 k-points, bands at 11 k-points, spin-polarised): 2.7 min on 16 vCPUs (Intel Xeon).", "HSE06 single point with band energies, 2 runs (12 atoms, 48 k-points, spin-polarised): 60 s (bands at 7 k-points) and 84 s (bands at 11 k-points) on 32 vCPUs (Intel Xeon).", "PBEsol+U single point, 2 runs (12 atoms, 2×2×2 k-mesh, spin-polarised): 20 to 59 s each on 4 vCPUs (Intel Xeon).", "PBEsol+U search for the lowest filling of the orbitals (12 atoms, 2×2×2 k-mesh, spin-polarised, light settings): 60 s on 4 vCPUs (Intel Xeon).", "PBEsol+U single point (12 atoms, 2×2×2 k-mesh, spin-polarised): 9 s on 4 vCPUs (Intel Xeon).", "Together these used 2.2 vCPU-hours."]}}